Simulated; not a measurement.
{"formula": "RbTlHgBr4", "space_group": "P2_1/m", "property": "effective masses", "method": {"name": "r²SCAN+rVV10 without spin–orbit coupling or phonons, as the bare bands' conductivity masses, averaged over each edge's carriers at 300 K", "program": "The DFT code and BoltzTraP2 26.3.1", "known_error": "We have no test on bands as narrow as its holes', whose masses depend strongly on the functional, and whose real carriers often hop as small polarons, while in our tests the electrons' masses of 12 semiconductors were 8% off HSE06's."}, "notes": ["A carrier's mass is the harmonic mean over directions.", "The distance to the next band is the least at one k-point, among the states within 0.1 eV of the edge.", "Spin–orbit coupling on its heavy atoms can change the masses markedly.", "Coordinates of k are in the reciprocal axes of the conventional cell.", "The remaining notes are on the crystal's structure and ground state.", "Without spin–orbit coupling, the gap in r²SCAN+rVV10 of a halide of Tl or Pb is typically about 10% too narrow."], "caution": "Some of these results are doubtful; see the notes after them.", "values": {"electron_mass_mₑ": 1.3, "electron_masses_by_direction_mₑ": {"along b": 0.85, "at 13° from c": 1.3, "at 13° from the normal to the bc plane": 2.9}, "electron_density_of_states_mass_mₑ": 1.9, "effective_density_of_conduction_states_at_300_K_per_cm3": 6.6e+19, "conduction_bottom_at": "near k = (0.24, 0, −0.01)", "distance_to_the_next_conduction_band_eV": 0.14, "hole_mass_mₑ": 3.4, "hole_masses_by_direction_mₑ": {"along b": 2.0, "at 3° from a": 3.1, "at 3° from the normal to the ab plane": 14}, "hole_density_of_states_mass_mₑ": 7.0, "effective_density_of_valence_states_at_300_K_per_cm3": 4.6e+20, "valence_top_at": "Γ", "distance_to_the_next_valence_band_eV": 0.0}, "structure": {"cell": {"a": 7.592, "b": 7.435, "c": 9.1, "beta": 108.61}, "sites": [["Rb", "2e", 0.221, 0.25, 0.055], ["Tl", "2e", 0.2506, 0.25, 0.5664], ["Hg", "2e", 0.7645, 0.25, 0.2104], ["Br", "2e", 0.5728, 0.25, 0.3993], ["Br", "2e", 0.5931, 0.25, 0.9098], ["Br", "4f", -0.0186, 0.0117, 0.7256]], "relaxed_in": "r²SCAN+rVV10", "starting_structure": "a calculated one from the Alexandria database"}, "ground_state": {"method": "r²SCAN+rVV10", "program": "dft", "energy_above_hull_meV_per_atom": 33, "magnetic_order": "none"}, "notes_on_the_results": {"notes": ["HSE06 puts the valence top near k = (0, 0.33, 0.33), so the holes' masses may differ from these.", "With spin–orbit coupling the valence top is at a point near k = (0.04, 0, 0.25), so the holes' masses may differ from these."]}, "run_times": {"this_property": ["r²SCAN+rVV10 single point with band energies, 6 runs (14 atoms, 3×3×3 k-mesh): from 7 s (bands at 39 k-points) to 23 s (bands at 244 k-points) on 16 vCPUs, summing to 91 s.", "BoltzTraP2, band interpolation and Boltzmann transport (14 atoms, 7 bands, 558 irreducible k-points): 19 s on 4 vCPUs (AMD EPYC).", "Together these used 26 vCPU-minutes."]}}